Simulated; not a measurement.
{"formula": "CaSiO3", "space_group": "C2/c", "property": "phonon spectrum", "method": {"name": "harmonic phonons by finite displacements in r²SCAN", "program": "The DFT code for the forces and phonopy 4.13 for the interpolation, with our own scripts for the force constants and sums", "known_error": "In our tests of r²SCAN on insulators without moments, the highest optical frequency at Γ, without any longitudinal shift, was typically 1.3% from the measured one (91 crystals) and the entropy at 298 K 1.2% (62), with nine in ten within about 6 and 4%, but one soft polar mode was 30% too low."}, "notes": ["The force constants are from frozen waves at 6 distinct wavevectors, on a superlattice that is at least 13 Å across.", "The LO–TO splitting is from Born charges and ε∞ found by perturbation theory with r²SCAN.", "The sums over the modes are given whether or not the crystal survives to each temperature, and leave out anharmonicity and thermal expansion.", "An instability between the calculated wavevectors could be missed, as could a weak one to a uniform strain.", "The Debye temperature is that of a Debye spectrum with the same mean frequency, and can lie far from the usual one, which rests on the sound waves.", "The dispersion's lines are in the reciprocal axes of the conventional cell, and run from Γ up to the wave that doubles the primitive cell. A point with * is interpolated, which is least sure for the lowest branches, and can make a real mode imaginary. At ζ = 0 the longitudinal modes have their shift for that direction. Only the lowest and the highest modes are listed, and … stands for the rest.", "Wavevectors q are in the reciprocal axes of the conventional cell. After ≡ comes the shortest equivalent one.", "The remaining notes are on the crystal's structure and ground state.", "A real form can lie above another if it is made at high pressure or temperature. DFT can also misrank two forms, as r²SCAN puts rutile above anatase, and hcp Co above bcc.", "The gap in r²SCAN is typically 20 to 30% too narrow, by our tests."], "caution": "The crystal's structure or ground state is in some doubt; see the notes after the results.", "values": {"has_imaginary_modes": false, "highest_frequency_cm-1": 1171, "optical_frequencies_at_gamma_cm-1": [71, 74, 76, 78, 80, 80, 87, 94, 99, 100, 106, 113, 118, 121, 125, 126, 129, 131, 139, 139, 140, 143, 144, 151, 154, 155, 156, 158, 162, 162, 163, 166, 175, 177, 179, 180, 181, 182, 182, 186, 186, 188, 188, 189, 195, 197, 199, 207, 210, 210, 211, 214, 215, 216, 216, 218, 223, 229, 232, 233, 236, 238, 239, 241, 246, 263, 286, 291, 298, 300, 303, 306, 306, 307, 309, 310, 314, 317, 320, 320, 323, 329, 331, 331, 333, 334, 334, 335, 335, 336, 338, 357, 357, 358, 360, 363, 363, 364, 364, 369, 369, 412, 414, 414, 415, 417, 417, 418, 418, 465, 465, 466, 466, 492, 494, 506, 507, 507, 507, 518, 520, 547, 547, 547, 548, 555, 564, 565, 565, 577, 577, 577, 577, 711, 711, 712, 712, 712, 712, 712, 712, 920, 924, 925, 926, 926, 926, 927, 930, 932, 934, 935, 938, 984, 985, 985, 986, 986, 987, 987, 987, 990, 991, 991, 992, 1063, 1072, 1074, 1075, 1078, 1082, 1084, 1085, 1085, 1171, 1171, 1171], "frequencies_at_zone_boundary_cm-1": {"q = (0, 0, 1/2)": [41, 41, 41, 41, 64, 64, 77, 77, 86, 86, 94, 94, 106, 106, 111, 111, 119, 119, 124, 124, 134, 134, 143, 143, 149, 149, 155, 155, 158, 158, 162, 162, 168, 168, 177, 177, 178, 178, 180, 180, 183, 183, 185, 185, 186, 186, 188, 188, 198, 198, 202, 202, 211, 211, 214, 214, 217, 217, 219, 219, 230, 230, 238, 238, 240, 240, 244, 244, 296, 296, 300, 300, 306, 306, 307, 307, 307, 307, 312, 312, 319, 319, 323, 323, 323, 323, 330, 330, 334, 334, 348, 348, 351, 351, 354, 354, 360, 360, 361, 361, 367, 367, 368, 368, 413, 413, 415, 415, 417, 417, 417, 417, 466, 466, 466, 466, 496, 496, 498, 498, 514, 514, 517, 517, 547, 547, 548, 548, 564, 564, 566, 566, 577, 577, 577, 577, 711, 711, 712, 712, 712, 712, 712, 712, 922, 922, 926, 926, 926, 926, 928, 928, 933, 933, 937, 937, 984, 984, 986, 986, 986, 986, 987, 987, 990, 990, 992, 992, 1072, 1072, 1077, 1077, 1083, 1083, 1085, 1085, 1170, 1170, 1171, 1171], "q = (1, 0, 0) ≡ (0, 1, 0)": [66, 76, 80, 88, 89, 91, 91, 94, 101, 102, 104, 106, 113, 113, 117, 119, 119, 121, 122, 128, 130, 130, 135, 135, 136, 140, 144, 146, 150, 153, 158, 162, 163, 163, 163, 166, 168, 174, 180, 183, 186, 189, 189, 191, 191, 192, 195, 196, 202, 202, 203, 208, 211, 213, 216, 217, 219, 220, 222, 224, 224, 227, 229, 230, 237, 241, 243, 246, 254, 256, 258, 264, 268, 276, 282, 283, 288, 290, 290, 297, 300, 303, 315, 317, 332, 334, 337, 340, 343, 343, 346, 349, 359, 360, 369, 373, 374, 375, 377, 379, 380, 382, 385, 395, 424, 426, 428, 433, 439, 440, 442, 443, 454, 454, 455, 455, 492, 494, 496, 498, 501, 502, 504, 505, 534, 535, 536, 541, 557, 568, 575, 579, 584, 585, 585, 585, 710, 714, 717, 719, 720, 720, 721, 725, 914, 922, 925, 926, 926, 926, 926, 927, 928, 934, 945, 946, 986, 986, 987, 987, 993, 997, 998, 1003, 1003, 1007, 1017, 1028, 1065, 1069, 1078, 1079, 1084, 1085, 1094, 1099, 1102, 1108, 1119, 1127], "q = (1/2, 1/2, 1/2)": [71, 79, 80, 82, 83, 85, 90, 93, 99, 101, 103, 108, 109, 112, 114, 120, 123, 125, 126, 128, 131, 132, 135, 137, 138, 143, 144, 148, 150, 154, 155, 163, 165, 166, 168, 171, 171, 177, 178, 179, 182, 182, 188, 189, 191, 195, 195, 197, 200, 204, 207, 209, 209, 211, 214, 215, 217, 219, 223, 224, 227, 228, 230, 231, 241, 242, 246, 250, 251, 255, 256, 260, 271, 278, 281, 282, 284, 287, 291, 295, 298, 304, 313, 317, 334, 335, 336, 339, 339, 340, 348, 355, 359, 364, 367, 370, 377, 377, 378, 379, 380, 380, 384, 394, 425, 427, 428, 432, 440, 440, 442, 443, 454, 454, 455, 455, 492, 492, 496, 496, 501, 504, 504, 506, 534, 536, 536, 540, 560, 570, 572, 578, 584, 585, 585, 585, 711, 716, 717, 719, 719, 721, 722, 724, 915, 920, 922, 924, 926, 926, 926, 926, 934, 937, 946, 948, 982, 984, 985, 988, 995, 996, 1001, 1002, 1005, 1011, 1013, 1020, 1073, 1074, 1078, 1081, 1082, 1084, 1088, 1088, 1108, 1115, 1118, 1124], "q = (1/2, 1/2, 0)": [72, 76, 81, 84, 85, 89, 90, 93, 97, 98, 100, 103, 109, 115, 116, 121, 121, 124, 126, 128, 128, 132, 132, 134, 144, 145, 146, 151, 152, 155, 157, 158, 159, 165, 170, 173, 173, 177, 178, 179, 183, 184, 189, 190, 191, 193, 194, 197, 197, 202, 205, 206, 210, 212, 214, 217, 220, 221, 222, 224, 227, 227, 229, 232, 238, 242, 242, 250, 254, 254, 260, 261, 271, 278, 282, 284, 285, 286, 287, 298, 299, 303, 311, 318, 333, 335, 337, 339, 343, 344, 348, 351, 352, 365, 369, 371, 375, 376, 380, 381, 381, 382, 386, 389, 425, 426, 430, 431, 440, 441, 442, 443, 454, 454, 455, 455, 492, 492, 493, 498, 502, 503, 505, 506, 534, 534, 538, 538, 562, 566, 574, 578, 584, 585, 585, 585, 711, 714, 717, 720, 720, 720, 722, 723, 916, 917, 926, 926, 926, 926, 927, 927, 930, 933, 944, 952, 982, 984, 985, 988, 995, 998, 999, 1003, 1005, 1007, 1017, 1024, 1066, 1069, 1077, 1077, 1083, 1083, 1093, 1100, 1109, 1109, 1116, 1126], "q = (1, 0, 1/2) ≡ (0, 1, 1/2)": [73, 73, 81, 81, 90, 90, 94, 94, 97, 97, 106, 106, 113, 113, 119, 119, 124, 124, 127, 127, 130, 130, 137, 137, 138, 138, 143, 143, 146, 146, 156, 156, 161, 161, 171, 171, 174, 174, 178, 178, 186, 186, 189, 189, 194, 194, 198, 198, 200, 200, 207, 207, 211, 211, 216, 216, 220, 220, 223, 223, 227, 227, 229, 229, 239, 239, 242, 242, 258, 258, 259, 259, 272, 272, 284, 284, 287, 287, 294, 294, 302, 302, 316, 316, 334, 334, 338, 338, 340, 340, 352, 352, 356, 356, 369, 369, 376, 376, 379, 379, 383, 383, 389, 389, 425, 425, 431, 431, 440, 440, 443, 443, 454, 454, 455, 455, 493, 493, 496, 496, 502, 502, 504, 504, 534, 534, 538, 538, 562, 562, 577, 577, 585, 585, 585, 585, 711, 711, 718, 718, 721, 721, 723, 723, 917, 917, 924, 924, 926, 926, 926, 926, 937, 937, 943, 943, 986, 986, 987, 987, 994, 994, 1001, 1001, 1006, 1006, 1020, 1020, 1075, 1075, 1078, 1078, 1084, 1084, 1089, 1089, 1108, 1108, 1124, 1124]}, "dispersion_cm-1": {"(ζ, 0, 0)": {"ζ = 0": [0, 0, 0, 71, 74, 76, 78, 80, 80, 87, 94, 99, 100, 106, 118, 118, 121, "…", 1084, 1085, 1085, 1171, 1171, 1171], "ζ = 1/2*": [73, 76, 80, 83, 85, 87, 92, 94, 96, 97, 101, 106, 108, 114, 119, "…", 1097, 1106, 1111, 1115, 1130], "ζ = 1": [66, 76, 80, 88, 89, 91, 91, 94, 101, 102, 103, 106, 113, 113, 117, "…", 1099, 1102, 1108, 1119, 1127]}, "(0, ζ, 0)": {"ζ = 0": [0, 0, 0, 71, 74, 76, 78, 80, 80, 87, 94, 99, 100, 110, 113, 121, 125, "…", 1084, 1085, 1085, 1171, 1171, 1171], "ζ = 1/2*": [52, 62, 63, 69, 71, 79, 81, 87, 90, 98, 100, 102, 103, 108, 116, "…", 1089, 1092, 1140, 1140, 1154], "ζ = 1": [66, 76, 80, 88, 89, 91, 91, 94, 101, 102, 103, 106, 113, 113, 117, "…", 1099, 1102, 1108, 1119, 1127]}, "(0, 0, ζ)": {"ζ = 0": [0, 0, 0, 71, 74, 76, 78, 80, 80, 87, 94, 99, 100, 106, 113, 118, 121, "…", 1084, 1085, 1170, 1171, 1171, 1171], "ζ = 1/4*": [21, 21, 32, 60, 60, 76, 77, 82, 88, 93, 95, 96, 100, 103, 107, "…", 1085, 1170, 1171, 1171, 1171], "ζ = 1/2": [41, 41, 41, 41, 64, 64, 77, 77, 86, 86, 94, 94, 106, 106, 111, 111, 119, 119, 124, 124, 134, 134, 143, 143, 149, 149, 155, 155, 158, 158, "…", 1077, 1077, 1083, 1083, 1085, 1085, 1170, 1170, 1171, 1171]}}, "density_of_states": {"bin_width_cm-1": 100, "percent_of_modes": [6, 22, 17, 14, 9, 9, 0, 4, 0, 11, 7, 2]}, "mean_frequency_cm-1": 449, "mean_frequency_by_element_cm-1": {"Ca": 201, "Si": 595, "O": 483}, "debye_temperature_of_the_mean_frequency_K": 862, "widest_gap_cm-1": 173, "branch_groups": [{"branches": 104, "range_cm-1": [0, 406], "kinetic_energy_percent": {"O": 56, "Ca": 34, "Si": 10}}, {"branches": 12, "range_cm-1": [412, 472], "kinetic_energy_percent": {"O": 61, "Si": 37}}, {"branches": 8, "range_cm-1": [490, 520], "kinetic_energy_percent": {"O": 72, "Si": 24}}, {"branches": 4, "range_cm-1": [534, 548], "kinetic_energy_percent": {"O": 74, "Si": 25}}, {"branches": 8, "range_cm-1": [555, 587], "kinetic_energy_percent": {"O": 70, "Si": 28}}, {"branches": 8, "range_cm-1": [710, 741], "kinetic_energy_percent": {"Si": 61, "O": 39}}, {"branches": 12, "range_cm-1": [914, 960], "kinetic_energy_percent": {"O": 77, "Si": 23}}, {"branches": 12, "range_cm-1": [982, 1045], "kinetic_energy_percent": {"O": 80, "Si": 19}}, {"branches": 12, "range_cm-1": [1063, 1171], "kinetic_energy_percent": {"O": 54, "Si": 46}}], "zero_point_energy_meV_per_atom": 83.6, "vibrational_free_energy_meV_per_atom": {"50 K": 83, "100 K": 82, "200 K": 74, "298 K": 59, "600 K": -20, "1000 K": -176}, "vibrational_entropy_J_per_K_mol_atoms": {"50 K": 1.0, "100 K": 4.3, "200 K": 11.5, "298 K": 17.7, "600 K": 31.5, "1000 K": 43.2}, "isochoric_heat_capacity_J_per_K_mol_atoms": {"50 K": 2.5, "100 K": 7.3, "200 K": 13.6, "298 K": 17.1, "600 K": 22.0, "1000 K": 23.7}, "isochoric_specific_heat_at_298_K_J_per_g_K": 0.738, "mean_on_site_force_constant_N_per_m": {"Ca": 116, "Si": 773, "O": 317}, "rms_displacement_along_one_axis_at_298_K_Å": {"Ca": 0.092, "Si": 0.072, "O": 0.101}, "rms_displacement_along_one_axis_at_0_K_Å": {"Ca": 0.05, "Si": 0.042, "O": 0.061}, "rms_displacement_by_axis_at_298_K_Å": {"Ca": {"a": 0.095, "b": 0.098, "c": 0.082}, "Si": {"a": 0.074, "b": 0.074, "c": 0.068}, "O": {"a": 0.103, "b": 0.104, "c": 0.096}}}, "measured": ["The measured heat capacity is 17.49 J/(K·mol of atoms), at 298 K, from a fit to calorimetry (assessed by Haas et al., Journal of Physical and Chemical Reference Data, 1981).", "The measured standard entropy is 17.44 J/(K·mol of atoms), at 298 K (assessed by Robie and Hemingway, U.S. Geological Survey Bulletin 2131, 1995).", "A measured heat capacity is at constant pressure, and so tends to lie above one at constant volume. It also includes any share of the spins and of the conduction electrons.", "A measured entropy includes any share of the spins and of the conduction electrons, and what expansion adds, which a value at a fixed volume leaves out.", "Measured on CaSiO3 (wollastonite, P-1): Debye temperature 594 K (from elastic constants).", "Measured on CaSiO3 (wollastonite, P-1): heat capacity 87.6 J/(mol K) (300 K).", "Measured on CaSiO3 (wollastonite, P-1): heat capacity 86.5 J/(mol K) (292 to 324 K, mean over 19-51 C, natural mineral).", "Measured on CaSiO3 (phase not stated): heat capacity 85.27 J/(mol K) (single crystal, 298 K).", "Measured on CaSiO3 (β, wollastonite, triclinic, P-1): standard entropy 82 J/(mol K), or 16.4 J/(K·mol of atoms) (298 K).", "Measured on CaSiO3 (phase not stated): standard entropy 82.4 J/(mol K) (298 K).", "Measured on CaSiO3 (wollastonite, P-1): standard entropy 81.81 J/(mol K) (298.15 K)."], "structure": {"cell": {"a": 6.826, "b": 11.846, "c": 19.59, "beta": 90.65}, "sites": [["Ca", "4a", 0, 0, 0], ["Ca", "4e", 0, 0.0045, 0.25], ["Ca", "4e", 0, 0.3288, 0.25], ["Ca", "4e", 0, 0.6578, 0.25], ["Ca", "8f", 0.0111, 0.3355, 0.5004], ["Si", "8f", 0.0933, 0.1703, 0.6279], ["Si", "8f", 0.2016, 0.2027, 0.1222], ["Si", "8f", 0.2066, 0.4615, 0.1249], ["O", "8f", 0.0517, 0.0574, 0.8739], ["O", "8f", 0.0561, 0.2815, 0.8748], ["O", "8f", 0.1096, 0.3327, 0.1237], ["O", "8f", 0.1452, 0.1491, 0.1936], ["O", "8f", 0.1523, 0.1546, 0.0479], ["O", "8f", 0.1547, 0.4876, 0.6974], ["O", "8f", 0.1581, 0.4849, 0.5524], ["O", "8f", 0.1911, 0.1721, 0.7022], ["O", "8f", 0.2009, 0.1703, 0.5565]], "relaxed_in": "r²SCAN", "starting_structure": "a measured one from the Crystallography Open Database"}, "ground_state": {"method": "r²SCAN", "program": "dft", "energy_above_hull_meV_per_atom": 17, "magnetic_order": "none"}, "notes_on_the_results": {"notes": ["The optical frequencies at Γ are without the shift of the longitudinal modes, which takes none above the highest.", "The zone's boundary is listed only where a wave doubles the cell. The softest mode there has 41% of its kinetic energy on O, 36% on Ca and 23% on Si.", "The remaining notes are on the crystal's structure and ground state.", "The crystal lies 17 meV per atom above another structure of this formula, a measured one (COD 9005777) in space group P-1."]}, "run_times": {"this_property": ["r²SCAN single point, 419 runs: from 14 s (60 atoms, 24 k-points) to 2.5 min (120 atoms, 12 k-points) on 16 vCPUs, summing to 5.5 h.", "r²SCAN DFPT permittivity and Born charges with their ground state (60 atoms, 12 k-points, further k-points of its own for the field's response): 55 s on 16 vCPUs (AMD EPYC).", "phonopy, phonon spectrum and thermal properties from given force constants (60 atoms): 26 s on 4 vCPUs (AMD EPYC).", "phonopy, phonon density of states from given force constants (60 atoms): 10 s on 4 vCPUs (AMD EPYC).", "phonopy, phonon dispersion from given force constants (60 atoms): 3 s on 4 vCPUs (AMD EPYC).", "Together these used 88 vCPU-hours."]}}